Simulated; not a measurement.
{"molecule": "SrS", "what": "The cross section and rate for the ionisation of strontium monosulfide by electrons, with its polarisability, in the gas", "formula": "SSr", "about": "Each species is calculated as one molecule in vacuum, in its lowest form found. Molecules are chosen to fill series, and some have never been made.", "series": ["The ions of MS, in the gas"], "method": {"structure": "The lowest form found of the neutral, a singlet, from starts that the learned potential OrbMol-v2 proposed. It was relaxed in ωB97X-D3(BJ), in PySCF.", "cross_section": "The binary-encounter-Bethe (BEB) model of Kim and Rudd (Phys. Rev. A 50, 3954), a formula with no fitted constant, on the binding and kinetic energies of Hartree–Fock orbitals from PySCF 2.15.1. Those are in def2-TZVP. The level with the largest share (96%) of the orbital that ωB97X-D3(BJ)'s ion lacks is moved to ωB97M-V's vertical ionisation energy, as is any that lies above that, and the others keep Hartree–Fock's energies, which are often too deep. The rates depend strongly on those levels, so they're rougher than the peak. It's the total over all the ions that a collision gives, but leaves out excitation followed by autoionisation. Orbitals of like energies are listed together. Atoms beyond Ne have that basis uncontracted, and SBKJC core potentials, after Huo and Kim (Chem. Phys. Lett. 319, 576). Ionisation from those cores is left out.", "on_G₀W₀'s_levels": "The same sum, on ωB97X-D3(BJ)'s orbitals in that basis, with their binding energies from PySCF's G₀W₀ (density-fitted, by analytic continuation), and with no level moved. Each estimates a band of the photoelectron spectrum, without spin–orbit coupling, though beyond about 20 eV a real band often breaks up into satellites. Levels that DFT puts deeper than 40 eV only keep DFT's energies, and are marked so. A level's make-up is Löwdin's, in the free atoms' orbitals.", "dipole_and_polarisability": "ωB97M-V without its VV10 term, in PySCF, with all electrons in x2c-TZVPPall and diffuse functions. The polarisability is the electronic part alone, from the dipole in small static fields."}, "checks_against_measurements": ["On 13 measured peak cross sections of main-group molecules (etchants, CO2 and halides of Si, Ga, Ge and Sn), BEB on Hartree–Fock's levels is off by a mean of 1.54 Å² (20.6%), and it misses the limits that were set beforehand (20% in values, 50% in their differences, and 85% of those with the right sign). Its mean signed error is -9.8%, and its largest is 3.71 Å². Its differences between related molecules are 38% off, and 10 of the 11 that are clearly not zero have the right sign. On those 13, BEB on G₀W₀'s levels is off by 22.7%, and misses the limits too. On 7 more (alcohols, oxides of nitrogen and C2H2), which are too few to judge, the two are off by 12.5% and 20.6%, or 16.1% and 19.5% with a rough value for SiMe4.", "The rates, and the cross sections away from the peak, aren't checked.", "On 240 measured photoelectron bands up to 20 eV, of 50 small closed-shell molecules with no metal (matched in order), G₀W₀ is off by a mean of 0.24 eV (1.6%) and at most 1.0 eV, which passes the limit of 3% that was set beforehand. On 58 measured first bands of closed shells, many with heavy atoms, G₀W₀ is off by a mean of 0.15 eV (1.3%) and at most 0.5 eV, which passes the limit of 3% that was set beforehand. Radicals' aren't checked.", "On 16 measured polarisabilities (of hydrides, halides, three metallocenes and OsO4), ωB97M-V is off by a mean of 0.31 Å³ (3.6%), which passes the limit of 6% that was set beforehand, as do its trends. It had no case like this one, so this counts as unchecked."], "vertical_ionisation_energy_eV": {"ωB97M-V": 6.51, "PBE0-D3(BJ)": 6.62, "r²SCAN-D4": 6.67, "B2GP-PLYP-D3(BJ)": 6.63, "CCSD(T)": 6.63}, "Hartree–Fock_orbitals_[binding_eV,kinetic_eV,electrons]": [[6.5, 15.1, 4, "moved to the ionisation energy"], [6.7, 16.7, 2], [19.9, 11.4, 2]], "BEB_cross_section_Å²": {"8 eV": 2.37, "10 eV": 5.41, "12 eV": 7.77, "15 eV": 10.2, "20 eV": 12.5, "30 eV": 14.3, "50 eV": 14.0, "70 eV": 12.7, "100 eV": 10.9, "200 eV": 7.36, "500 eV": 3.82, "1000 eV": 2.2}, "its_peak": {"eV": 36, "Å²": 14.4}, "BEB_rate_coefficient_for_Maxwellian_electrons_m³_per_s": {"kT = 2 eV": {"value": 5.5e-15, "with_the_methods'_highest_and_lowest_ionisation_energies": [5.1e-15, 5.5e-15]}, "kT = 3 eV": {"value": 2.1e-14, "with_the_methods'_highest_and_lowest_ionisation_energies": [2e-14, 2.1e-14]}, "kT = 5 eV": {"value": 7e-14, "with_the_methods'_highest_and_lowest_ionisation_energies": [6.7e-14, 7e-14]}, "kT = 10 eV": {"value": 1.9e-13, "with_the_methods'_highest_and_lowest_ionisation_energies": [1.9e-13, 1.9e-13]}}, "on_G₀W₀'s_levels": {"G₀W₀_levels_[binding_eV,kinetic_eV,electrons,make-up]": [[6.2, 15.5, 4, "93% S 3p"], [6.4, 16.9, 2, "81% S 3p"], [16.2, 11.6, 2, "94% S 3s"]], "BEB_cross_section_Å²": {"8 eV": 3.15, "10 eV": 6.38, "12 eV": 8.83, "15 eV": 11.4, "20 eV": 13.9, "30 eV": 15.7, "50 eV": 15.2, "70 eV": 13.8, "100 eV": 11.8, "200 eV": 7.94, "500 eV": 4.1, "1000 eV": 2.36}, "its_peak": {"eV": 35, "Å²": 15.8}, "BEB_rate_coefficient_for_Maxwellian_electrons_m³_per_s": {"kT = 2 eV": 6.8e-15, "kT = 3 eV": 2.5e-14, "kT = 5 eV": 8e-14, "kT = 10 eV": 2.2e-13}, "agreement": "Its first level, at 6.24 eV, is 4% below ωB97M-V's vertical ionisation energy without its spin–orbit shift. Its peak is 10% above that on Hartree–Fock's levels, and its rate at kT = 3 eV is 18% above theirs."}, "in_ωB97M-V": {"dipole_moment_D": 11.76, "mean_polarisability_Å³": 13.5}, "atoms_in_ωB97X-D3(BJ)_Å": "Sr 0.000 0.000 0.000; S -1.893 0.631 1.338", "run_times": ["ωB97X-D3(BJ) relaxations of a neutral species, with its vibrations, and its single points in four functionals and with spin–orbit coupling, and its ions at that structure, its Hartree–Fock orbitals and its dipole in small fields, in PySCF (2 atoms): 91 s on 4 vCPUs (AMD EPYC).", "ωB97X-D3(BJ) single points of a neutral and its cation, with the neutral's Hartree–Fock orbitals and G0W0 levels, in PySCF (2 atoms): 16 s on 4 vCPUs (AMD EPYC)."]}